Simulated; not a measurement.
{"material": "GaN with Be on 16.7% of the cation sites and Zr on 16.7% of the cation sites, stress-free", "wanted": "its permittivity, stiffness and piezoelectric constants", "series": ["GaN with 8 X on cation sites and 8 Zr on cation sites, in a cell of 48 formula units, stress-free: the element X changes", "GaN with 8 Be on cation sites and 8 X on cation sites, in a cell of 48 formula units, stress-free: the element X changes", "GaN with n Be on cation sites and n Zr on cation sites, in a cell of 48 formula units, stress-free: the number n changes"], "method": "Plane-wave PAW DFT in our DFT code, at 0 K, in a neutral periodic cell of 48 formula units, Ga32Be8Zr8N48, with a smooth cutoff centred at 570 eV (510 in HSE06). Structures were searched with the learned potential PET-MAD, and relaxed on the forces of r²SCAN+rVV10. The cations are in one fixed quasi-random arrangement. The cell's a and c are relaxed, and it keeps its hexagonal shape. Values in r²SCAN, PBEsol, LDA and HSE06 are each relaxed again in that functional, on its own lattice. Gaps are between the last filled and the first empty level on four k-points that include Γ, after a search for lower electronic states. Optical permittivities and Born charges are by perturbation theory, on k-points that our DFT code refines. The ions' harmonic response, the stiffness and the Berry phases are by finite differences on a shifted 2×2×2 k-mesh, and in HSE06 on those four points.", "definitions": "Permittivities are relative and at fixed strain, stiffnesses are at fixed field, and piezoelectric constants are the proper ones. All are those of one domain, with no part from moving walls, hopping defects or a change of phase. Axis 3 is c, from a cation to the anion that it bonds along c, and the tensors are averaged about it. d33f = e33/C33 and e31f = e31 − e33·C13/C33 are a clamped film's, kt² = e33²/(e33² + ε₀·ε33·C33), and the sound speed is the longitudinal one at open circuit. The effective polar frequency is that at which one vibration with all the Born charges' strength would give the ions' part of the permittivity. The shifts are means along axis 3, for a field or a strain along it, and linearity is tested only there. Coordinations are Hoppe's effective ones.", "known_errors": ["Mean errors of r²SCAN+rVV10 against measurements at room temperature, with marks that were set beforehand: undoped wurtzites' stiffness, 5% on 15 values (mark 10%); undoped wurtzites' piezoelectric constants, 17% on 6 values (mark 20%); undoped wurtzites' static permittivity, 8% on 5 values (mark 15%); d33 in wurtzite alloys other than AlScN, 57% on 4 values (mark 30%), which misses; their gain in d33, 37% on 6 changes with doping (mark 50%); wurtzites' optical permittivity, 12% on 11 values (mark 10%) and 37% on 5 changes with doping (mark 50%), which misses.", "For GaN alone, the sizes were off by these amounts: static permittivity +0 to +1% (2 values); stiffness −2 to +5% (5 values); optical permittivity +1% (1 value).", "Most alloys' measured values are films' or resonators', and laboratories differ by up to about half, so that error may not all be the method's. Strained films, GaN's piezoelectric constants and hosts other than AlN, GaN and ZnO weren't checked against measurements.", "Against denser k-meshes, in three alloys, the semilocal permittivities, stiffnesses and e33 moved by 0.2% at most, and the shears' e by under 2%.", "In 8 polar cells VASP, along our DFT code's patterns of shifts, differed on average by 12.6% in the ions' part of ε33, 1.2% in e33 and 0.3% in C33.", "In 12 nitride alloys, the standard deviation between two or three quasi-random arrangements was 0 to 8% in e33, 1 to 12% in d33f and 0 to 5% in ε33."], "phases": {"wurtzite": {"static_permittivity_33": {"r²SCAN+rVV10": 16.25, "r²SCAN": 16.15, "PBEsol": 17.4, "LDA": 17.28, "HSE06": 16.19}, "static_permittivity_11": {"r²SCAN+rVV10": 11.6, "r²SCAN": 11.75, "PBEsol": 12.1, "LDA": 11.74, "HSE06": 11.43}, "optical_permittivity_33": {"r²SCAN+rVV10": 6.06, "r²SCAN": 6.04, "PBEsol": 6.66, "LDA": 6.53, "HSE06": 5.67}, "optical_permittivity_11": {"r²SCAN+rVV10": 5.92, "r²SCAN": 5.89, "PBEsol": 6.47, "LDA": 6.37, "HSE06": 5.54}, "e33_C_per_m2": {"r²SCAN+rVV10": 1.98, "r²SCAN": 1.87, "PBEsol": 2.09, "LDA": 2.23, "HSE06": 1.98}, "e31_C_per_m2": {"r²SCAN+rVV10": -0.55, "r²SCAN": -0.47, "PBEsol": -0.61, "LDA": -0.68, "HSE06": -0.45}, "e15_C_per_m2": {"r²SCAN+rVV10": -0.21, "r²SCAN": -0.16, "PBEsol": -0.22, "LDA": -0.25, "HSE06": -0.15}, "d33_pm_per_V": {"r²SCAN+rVV10": 10.6, "r²SCAN": 9.9, "PBEsol": 12.1, "LDA": 12.4, "HSE06": 10.3}, "d31_pm_per_V": {"r²SCAN+rVV10": -4.2, "r²SCAN": -3.8, "PBEsol": -4.9, "LDA": -5.0, "HSE06": -3.9}, "d15_pm_per_V": {"r²SCAN+rVV10": -2.4, "r²SCAN": -1.9, "PBEsol": -2.7, "LDA": -3.0, "HSE06": -1.7}, "d33f_pm_per_V": {"r²SCAN+rVV10": 6.99, "r²SCAN": 6.66, "PBEsol": 7.84, "LDA": 7.88, "HSE06": 7.04}, "e31f_C_per_m2": {"r²SCAN+rVV10": -1.39, "r²SCAN": -1.25, "PBEsol": -1.53, "LDA": -1.68, "HSE06": -1.29}, "thickness_coupling_kt2_percent": {"r²SCAN+rVV10": 8.8, "r²SCAN": 8.0, "PBEsol": 9.6, "LDA": 10.3, "HSE06": 8.9}, "C33_GPa": {"r²SCAN+rVV10": 283, "r²SCAN": 281, "PBEsol": 266, "LDA": 283, "HSE06": 281}, "C11_GPa": {"r²SCAN+rVV10": 299, "r²SCAN": 294, "PBEsol": 287, "LDA": 304, "HSE06": 298}, "C12_GPa": {"r²SCAN+rVV10": 137, "r²SCAN": 132, "PBEsol": 131, "LDA": 141, "HSE06": 133}, "C13_GPa": {"r²SCAN+rVV10": 121, "r²SCAN": 118, "PBEsol": 117, "LDA": 126, "HSE06": 119}, "C44_GPa": {"r²SCAN+rVV10": 85, "r²SCAN": 86, "PBEsol": 80, "LDA": 84, "HSE06": 89}, "sound_speed_along_c_km_per_s": {"r²SCAN+rVV10": 7.41, "r²SCAN": 7.37, "PBEsol": 7.21, "LDA": 7.36, "HSE06": 7.39}, "gap_eV": {"r²SCAN+rVV10": 2.49, "r²SCAN": 2.51, "PBEsol": 2.04, "LDA": 2.14, "HSE06": 3.3}, "lattice_constants_A": {"r²SCAN+rVV10": [3.207, 5.08], "r²SCAN": [3.214, 5.092], "PBEsol": [3.208, 5.079], "LDA": [3.181, 5.034], "HSE06": [3.214, 5.076]}, "what_explains_them_in_r²SCAN+rVV10": {"c_over_a": 1.584, "mean_u": 0.3843, "least_and_most_buckling_of_a_column_A": [0.38, 0.78], "volume_per_cation_site_A3": 22.63, "density_g_per_cm3": 5.665, "by_element": {"Ga": {"coordination": 4.0, "bond_A": 1.949, "bader_charge_e": 1.64, "born_charge_11_33_e": [2.69, 2.8], "shift_against_N_pm_per_MV_per_cm": 0.3, "shift_against_N_pm_per_percent_of_strain": 0.94}, "Be": {"coordination": 3.8, "bond_A": 1.814, "bader_charge_e": 1.73, "born_charge_11_33_e": [1.87, 1.93], "shift_against_N_pm_per_MV_per_cm": 0.38, "shift_against_N_pm_per_percent_of_strain": 0.18}, "Zr": {"coordination": 4.0, "bond_A": 2.064, "bader_charge_e": 2.3, "born_charge_11_33_e": [3.91, 4.54], "shift_against_N_pm_per_MV_per_cm": 0.78, "shift_against_N_pm_per_percent_of_strain": 3.07}, "N": {"coordination": 3.9, "bond_A": 1.939, "bader_charge_e": -1.76, "born_charge_11_33_e": [-2.75, -2.94]}}, "largest_shear_stress_that_the_held_shape_leaves_GPa": 0.4, "effective_polar_frequency_11_33_per_cm": [524, 417], "ions'_part_of_the_permittivity_33": {"linear": 10.18, "between fields of ±1 MV/cm": 10.28}, "with_the_ions_clamped": {"e33_C_per_m2": -0.87, "C33_GPa": 421}, "ions'_part_of_e33_C_per_m2": {"linear": 2.85, "between strains of ±0.5%": 2.85}}}}, "changes": {"from": "GaN, stress-free", "the wurtzite phase's static permittivity along c": {"r²SCAN+rVV10": 5.71, "r²SCAN": 5.52, "PBEsol": 6.21, "LDA": 6.58, "HSE06": 5.91, "methods_agree_on_the_sign": "yes"}, "the wurtzite phase's e33, in C/m²": {"r²SCAN+rVV10": 1.19, "r²SCAN": 1.14, "PBEsol": 1.34, "LDA": 1.42, "HSE06": 1.21, "methods_agree_on_the_sign": "yes"}, "the wurtzite phase's d33 with its plane clamped, in pm/V": {"r²SCAN+rVV10": 5.03, "r²SCAN": 4.84, "PBEsol": 5.88, "LDA": 5.9, "HSE06": 5.12, "methods_agree_on_the_sign": "yes"}, "the wurtzite phase's thickness coupling kt², in %": {"r²SCAN+rVV10": 7.2, "r²SCAN": 6.6, "PBEsol": 8.1, "LDA": 8.6, "HSE06": 7.3, "methods_agree_on_the_sign": "yes"}, "the wurtzite phase's C33, in GPa": {"r²SCAN+rVV10": -121, "r²SCAN": -118, "PBEsol": -116, "LDA": -126, "HSE06": -120, "methods_agree_on_the_sign": "yes"}}, "r²SCAN+rVV10_structure_of_the_wurtzite_phase": {"cell_A": [[9.622, 0.0, 0.0], [0.0, 11.11, 0.0], [0.0, 0.0, 10.16]], "fractional_positions": {"Ga": "0.9896 0.0001 0.9987; 0.1711 0.2379 0.0033; 0.0071 0.1658 0.2519; 0.9959 0.0021 0.5014; 0.1713 0.2396 0.5031; 0.0054 0.1683 0.7508; 0.1818 0.4084 0.7491; 0.0007 0.6720 0.2493; 0.1700 0.9297 0.2475; 0.0034 0.4949 0.5076; 0.9887 0.6675 0.7503; 0.1761 0.9431 0.7512; 0.3305 0.1657 0.2523; 0.4956 0.4007 0.2501; 0.4979 0.2381 0.5197; 0.3410 0.4931 0.9970; 0.5078 0.7680 0.9880; 0.4927 0.9322 0.2488; 0.5021 0.7630 0.5128; 0.4897 0.9263 0.7561; 0.8291 0.2345 0.9982; 0.6611 0.1562 0.2495; 0.6616 0.9966 0.4998; 0.8311 0.2436 0.5051; 0.6662 0.1590 0.7488; 0.8237 0.4118 0.7502; 0.6597 0.5061 0.9902; 0.8325 0.9229 0.2428; 0.6654 0.4993 0.5140; 0.8293 0.7536 0.5031; 0.6597 0.6680 0.7585; 0.8274 0.9168 0.7627", "Be": "0.1730 0.4040 0.2536; 0.3360 0.0064 0.9992; 0.3401 0.0115 0.5075; 0.3288 0.1617 0.7499; 0.5026 0.4174 0.7567; 0.3504 0.6585 0.7622; 0.6655 0.9920 0.0014; 0.8286 0.7613 0.9991", "Zr": "0.0026 0.4978 0.9888; 0.1661 0.7627 0.9621; 0.1719 0.7627 0.5186; 0.4977 0.2375 0.9683; 0.3274 0.6635 0.2292; 0.3374 0.4931 0.5036; 0.8376 0.4105 0.2499; 0.6695 0.6742 0.2381", "N": "0.0001 0.0037 0.1903; 0.1658 0.2576 0.1948; 0.9981 0.1670 0.4421; 0.1605 0.4091 0.4329; 0.9954 0.9999 0.6923; 0.1768 0.2439 0.6925; 0.9995 0.1679 0.9412; 0.1800 0.4069 0.9384; 0.0156 0.5019 0.1932; 0.1568 0.7608 0.1814; 0.9989 0.6654 0.4450; 0.1714 0.9301 0.4415; 0.0009 0.4963 0.7026; 0.1719 0.7513 0.7246; 0.9764 0.6746 0.9411; 0.1725 0.9405 0.9416; 0.3302 0.0062 0.1760; 0.5002 0.2424 0.1820; 0.3374 0.1594 0.4429; 0.5135 0.4045 0.4412; 0.3363 0.0143 0.6779; 0.4949 0.2540 0.7130; 0.3212 0.1507 0.9279; 0.5030 0.4224 0.9290; 0.3262 0.4804 0.1962; 0.4964 0.7646 0.1849; 0.3394 0.6714 0.4360; 0.4883 0.9234 0.4421; 0.3428 0.5070 0.7022; 0.4877 0.7479 0.7021; 0.3469 0.6622 0.9482; 0.4957 0.9325 0.9457; 0.6646 0.9968 0.1807; 0.8317 0.2371 0.1908; 0.6653 0.1642 0.4426; 0.8328 0.4167 0.4524; 0.6650 0.9950 0.6881; 0.8333 0.2473 0.6937; 0.6776 0.1419 0.9397; 0.8215 0.4067 0.9480; 0.6568 0.4938 0.1867; 0.8448 0.7566 0.1796; 0.6629 0.6666 0.4447; 0.8316 0.9159 0.4364; 0.6567 0.4976 0.7021; 0.8268 0.7503 0.6908; 0.6764 0.6760 0.9535; 0.8238 0.9104 0.9508"}}, "run_times": ["one phase's search with PET-MAD, and its r²SCAN+rVV10 relaxations in our DFT code, 2 runs (96 atoms): 222 to 388 s each on 8 vCPUs (Intel Xeon).", "r²SCAN+rVV10 relaxations and responses to fields and strains, for 1 phase, in our DFT code (96 atoms): 2,028 s on 16 vCPUs (AMD EPYC).", "the phases relaxed again in r²SCAN, in our DFT code, with steps from PET-MAD (96 atoms): 52 s on 8 vCPUs (Intel Xeon).", "r²SCAN relaxations and responses to fields and strains, for 1 phase, in our DFT code (96 atoms): 2,921 s on 16 vCPUs (Intel Xeon).", "the phases relaxed again in PBEsol, in our DFT code, with steps from PET-MAD (96 atoms): 36 s on 8 vCPUs (AMD EPYC).", "PBEsol relaxations and responses to fields and strains, for 1 phase, in our DFT code (96 atoms): 1,572 s on 16 vCPUs (Intel Xeon).", "the phases relaxed again in LDA, in our DFT code, with steps from PET-MAD (96 atoms): 93 s on 8 vCPUs (Intel Xeon).", "LDA relaxations and responses to fields and strains, for 1 phase, in our DFT code (96 atoms): 1,419 s on 16 vCPUs (Intel Xeon).", "HSE06 relaxations and responses to fields and strains, for 1 phase, in our DFT code (96 atoms): 7,633 s on 16 vCPUs (AMD EPYC)."]}